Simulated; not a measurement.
{"formula": "ZrRhP", "space_group": "Pnma", "property": "plasma frequency and Fermi velocity", "method": {"name": "r²SCAN", "program": "The DFT code and BoltzTraP2 26.3.1", "known_error": "In our tests on 28 metals, its plasma frequencies missed the measured ones by 13% in the median and were mostly too high, most of all in the magnets Fe and FeSn, at 1.7 and 2.6 times the measured."}, "notes": ["BoltzTraP2 interpolated the bands from 1296 irreducible k-points. The sums over the Fermi surface are at 300 K, without spin–orbit coupling. The plasma frequency is Drude's, unscreened. All electrons are taken to have one mean free path λ, which isn't calculated. Correlations that make electrons heavier are left out."], "caution": "Some of these results are doubtful; see the notes after them.", "values": {"plasma_frequency_eV": 0.97, "rms_fermi_velocity_1e5_m_per_s": 2.84, "resistivity_times_mean_free_path_1e-16_ohm_m2": 164, "lowest_plasma_frequency_eV": 0.94, "highest_plasma_frequency_eV": 1.03, "resistivity_times_mean_free_path_along_best_axis_1e-16_ohm_m2": 154, "resistivity_times_mean_free_path_along_worst_axis_1e-16_ohm_m2": 182}, "structure": {"cell": {"a": 6.517, "b": 3.799, "c": 7.407}, "sites": [["Zr", "4c", 0.0267, 0.25, 0.1807], ["Rh", "4c", 0.1436, 0.25, 0.5626], ["P", "4c", 0.2604, 0.25, 0.878]], "relaxed_in": "r²SCAN", "starting_structure": "a calculated one from the Materials Project"}, "ground_state": {"method": "r²SCAN", "program": "dft", "energy_above_hull_meV_per_atom": 0, "magnetic_order": "none"}, "notes_on_the_results": {"notes": ["The plasma frequency is 1.03 eV along c, 0.94 along b and 0.94 along a, with a root mean square of 0.97.", "The resistivity times λ is 154 × 10⁻¹⁶ Ω m² along c, 159 along b and 182 along a, with a harmonic mean of 164.", "In this method it has few carriers, whose number rests on a slight overlap of the bands, so these figures are only rough.", "The remaining notes are on the crystal's structure and ground state.", "The ground state's bands, in r²SCAN, touch or overlap only slightly, and that functional can close a real gap."]}, "run_times": {"this_property": ["r²SCAN single point with band energies, 7 runs (12 atoms, 270 k-points): from 8 s (bands at 84 k-points) to 61 s (bands at 1,296 k-points) on 16 vCPUs, summing to 2.8 min.", "BoltzTraP2, band interpolation and Boltzmann transport, 4 runs (12 atoms, 6 bands): from 2 s (84 irreducible k-points) to 11 s (1,296 irreducible k-points) on 4 vCPUs (AMD EPYC), summing to 19 s.", "Together these used 46 vCPU-minutes."]}}